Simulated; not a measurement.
{"series": "Responses to fields and strains: GaN with n Sr on cation sites and n Ti on cation sites, in a cell of 48 formula units, stress-free", "what_changes": "the number n", "about": "These values are gathered from the members' own records, and the series may have further members that aren't given here. A pair of members is compared in the methods that have both. The methods disagree on it if two put it in opposite orders, each by more than any stated margin, and it's otherwise too close to tell if one is within that margin. Signs are counted likewise. A percentage is null where the mean size is within the margin. Agreement between methods doesn't show that they're right.", "quantities": [{"quantity": "the wurtzite phase's static permittivity along c", "methods_and_checks": ["DFT, for one domain at 0 K, from structures that the learned potential PET-MAD proposed. Each functional has its own relaxations. Against measurements, the static permittivity of stress-free cells in r²SCAN+rVV10 had errors of +0 to +1% (2 values) in GaN."], "members": [{"member": "n = 0 (Ga48N48)", "r²SCAN+rVV10": 10.54, "r²SCAN": 10.63, "PBEsol": 11.19, "LDA": 10.7, "HSE06": 10.28}, {"member": "n = 2 (Ga44Sr2Ti2N48)", "r²SCAN+rVV10": 11.5, "r²SCAN": 11.59, "PBEsol": 12.22, "LDA": 11.74, "HSE06": 11.19}, {"member": "n = 4 (Ga40Sr4Ti4N48)", "r²SCAN+rVV10": 13.18, "r²SCAN": 13.36, "PBEsol": 14.12, "LDA": 13.56, "HSE06": 12.93}, {"member": "n = 6 (Ga36Sr6Ti6N48)", "r²SCAN+rVV10": 13.47, "r²SCAN": 13.61, "PBEsol": 14.41, "LDA": 13.94, "HSE06": 13.13}, {"member": "n = 8 (Ga32Sr8Ti8N48)", "note": "No value in r²SCAN+rVV10. It had 1 of its 24 columns turn over."}, {"member": "n = 12 (Ga24Sr12Ti12N48)", "r²SCAN+rVV10": 15.35, "r²SCAN": 15.37, "PBEsol": 16.24, "LDA": 15.91, "HSE06": 14.89}], "agreement": {"margin": 0.05, "all methods": {"on_each_member's_sign": {"agree": 5, "disagree": 0}, "on_each_pair's_order": {"agree": 10, "disagree": 0}}, "r²SCAN against r²SCAN+rVV10": {"on_each_member's_sign": {"agree": 5, "disagree": 0}, "on_each_pair's_order": {"agree": 10, "disagree": 0}, "mean_difference": 0.104, "mean_absolute_difference_as_percent_of_the_mean_size": 0.8, "mean_absolute_difference_in_changes_between_members_as_percent_of_their_mean_size": 3.2}, "PBEsol against r²SCAN+rVV10": {"on_each_member's_sign": {"agree": 5, "disagree": 0}, "on_each_pair's_order": {"agree": 10, "disagree": 0}, "mean_difference": 0.828, "mean_absolute_difference_as_percent_of_the_mean_size": 6.5, "mean_absolute_difference_in_changes_between_members_as_percent_of_their_mean_size": 6.9}, "LDA against r²SCAN+rVV10": {"on_each_member's_sign": {"agree": 5, "disagree": 0}, "on_each_pair's_order": {"agree": 10, "disagree": 0}, "mean_difference": 0.362, "mean_absolute_difference_as_percent_of_the_mean_size": 2.8, "mean_absolute_difference_in_changes_between_members_as_percent_of_their_mean_size": 8.9}, "HSE06 against r²SCAN+rVV10": {"on_each_member's_sign": {"agree": 5, "disagree": 0}, "on_each_pair's_order": {"agree": 10, "disagree": 0}, "mean_difference": -0.324, "mean_absolute_difference_as_percent_of_the_mean_size": 2.5, "mean_absolute_difference_in_changes_between_members_as_percent_of_their_mean_size": 4.3}}}, {"quantity": "the wurtzite phase's e33, in C/m²", "methods_and_checks": ["DFT, for one domain at 0 K, from structures that the learned potential PET-MAD proposed. Each functional has its own relaxations. This quantity wasn't checked against measurements in GaN."], "members": [{"member": "n = 0 (Ga48N48)", "r²SCAN+rVV10": 0.79, "r²SCAN": 0.73, "PBEsol": 0.75, "LDA": 0.81, "HSE06": 0.77}, {"member": "n = 2 (Ga44Sr2Ti2N48)", "r²SCAN+rVV10": 0.84, "r²SCAN": 0.78, "PBEsol": 0.81, "LDA": 0.87, "HSE06": 0.81}, {"member": "n = 4 (Ga40Sr4Ti4N48)", "r²SCAN+rVV10": 0.84, "r²SCAN": 0.78, "PBEsol": 0.84, "LDA": 0.91, "HSE06": 0.82}, {"member": "n = 6 (Ga36Sr6Ti6N48)", "r²SCAN+rVV10": 0.87, "r²SCAN": 0.81, "PBEsol": 0.88, "LDA": 0.95, "HSE06": 0.84}, {"member": "n = 8 (Ga32Sr8Ti8N48)", "note": "No value in r²SCAN+rVV10. It had 1 of its 24 columns turn over."}, {"member": "n = 12 (Ga24Sr12Ti12N48)", "r²SCAN+rVV10": 1.17, "r²SCAN": 1.09, "PBEsol": 1.22, "LDA": 1.33, "HSE06": 1.08}], "agreement": {"margin": 0.015, "all methods": {"on_each_member's_sign": {"agree": 5, "disagree": 0}, "on_each_pair's_order": {"agree": 9, "disagree": 0, "too_close_to_tell": 1}}, "r²SCAN against r²SCAN+rVV10": {"on_each_member's_sign": {"agree": 5, "disagree": 0}, "on_each_pair's_order": {"agree": 9, "disagree": 0, "too_close_to_tell": 1}, "mean_difference": -0.064, "mean_absolute_difference_as_percent_of_the_mean_size": 7.1, "mean_absolute_difference_in_changes_between_members_as_percent_of_their_mean_size": 5.1}, "PBEsol against r²SCAN+rVV10": {"on_each_member's_sign": {"agree": 5, "disagree": 0}, "on_each_pair's_order": {"agree": 9, "disagree": 0, "too_close_to_tell": 1}, "mean_difference": -0.002, "mean_absolute_difference_as_percent_of_the_mean_size": 2.9, "mean_absolute_difference_in_changes_between_members_as_percent_of_their_mean_size": 27.8}, "LDA against r²SCAN+rVV10": {"on_each_member's_sign": {"agree": 5, "disagree": 0}, "on_each_pair's_order": {"agree": 9, "disagree": 0, "too_close_to_tell": 1}, "mean_difference": 0.072, "mean_absolute_difference_as_percent_of_the_mean_size": 8.0, "mean_absolute_difference_in_changes_between_members_as_percent_of_their_mean_size": 41.8}, "HSE06 against r²SCAN+rVV10": {"on_each_member's_sign": {"agree": 5, "disagree": 0}, "on_each_pair's_order": {"agree": 9, "disagree": 0, "too_close_to_tell": 1}, "mean_difference": -0.038, "mean_absolute_difference_as_percent_of_the_mean_size": 4.2, "mean_absolute_difference_in_changes_between_members_as_percent_of_their_mean_size": 19.0}}}, {"quantity": "the wurtzite phase's d33 with its plane clamped, in pm/V", "methods_and_checks": ["DFT, for one domain at 0 K, from structures that the learned potential PET-MAD proposed. Each functional has its own relaxations. This quantity wasn't checked against measurements in GaN."], "members": [{"member": "n = 0 (Ga48N48)", "r²SCAN+rVV10": 1.96, "r²SCAN": 1.82, "PBEsol": 1.96, "LDA": 1.98, "HSE06": 1.92}, {"member": "n = 2 (Ga44Sr2Ti2N48)", "r²SCAN+rVV10": 2.4, "r²SCAN": 2.24, "PBEsol": 2.44, "LDA": 2.48, "HSE06": 2.31}, {"member": "n = 4 (Ga40Sr4Ti4N48)", "r²SCAN+rVV10": 2.73, "r²SCAN": 2.57, "PBEsol": 2.91, "LDA": 2.93, "HSE06": 2.64}, {"member": "n = 6 (Ga36Sr6Ti6N48)", "r²SCAN+rVV10": 3.15, "r²SCAN": 2.97, "PBEsol": 3.39, "LDA": 3.39, "HSE06": 3.06}, {"member": "n = 8 (Ga32Sr8Ti8N48)", "note": "No value in r²SCAN+rVV10. It had 1 of its 24 columns turn over."}, {"member": "n = 12 (Ga24Sr12Ti12N48)", "r²SCAN+rVV10": 5.88, "r²SCAN": 5.52, "PBEsol": 6.51, "LDA": 6.74, "HSE06": 5.36}], "agreement": {"margin": 0.05, "all methods": {"on_each_member's_sign": {"agree": 5, "disagree": 0}, "on_each_pair's_order": {"agree": 10, "disagree": 0}}, "r²SCAN against r²SCAN+rVV10": {"on_each_member's_sign": {"agree": 5, "disagree": 0}, "on_each_pair's_order": {"agree": 10, "disagree": 0}, "mean_difference": -0.2, "mean_absolute_difference_as_percent_of_the_mean_size": 6.2, "mean_absolute_difference_in_changes_between_members_as_percent_of_their_mean_size": 5.4}, "PBEsol against r²SCAN+rVV10": {"on_each_member's_sign": {"agree": 5, "disagree": 0}, "on_each_pair's_order": {"agree": 10, "disagree": 0}, "mean_difference": 0.218, "mean_absolute_difference_as_percent_of_the_mean_size": 6.8, "mean_absolute_difference_in_changes_between_members_as_percent_of_their_mean_size": 17.0}, "LDA against r²SCAN+rVV10": {"on_each_member's_sign": {"agree": 5, "disagree": 0}, "on_each_pair's_order": {"agree": 10, "disagree": 0}, "mean_difference": 0.28, "mean_absolute_difference_as_percent_of_the_mean_size": 8.7, "mean_absolute_difference_in_changes_between_members_as_percent_of_their_mean_size": 21.4}, "HSE06 against r²SCAN+rVV10": {"on_each_member's_sign": {"agree": 5, "disagree": 0}, "on_each_pair's_order": {"agree": 10, "disagree": 0}, "mean_difference": -0.166, "mean_absolute_difference_as_percent_of_the_mean_size": 5.1, "mean_absolute_difference_in_changes_between_members_as_percent_of_their_mean_size": 11.2}}}, {"quantity": "the wurtzite phase's thickness coupling kt², in %", "methods_and_checks": ["DFT, for one domain at 0 K, from structures that the learned potential PET-MAD proposed. Each functional has its own relaxations. This quantity wasn't checked against measurements in GaN."], "members": [{"member": "n = 0 (Ga48N48)", "r²SCAN+rVV10": 1.6, "r²SCAN": 1.4, "PBEsol": 1.5, "LDA": 1.7, "HSE06": 1.6}, {"member": "n = 2 (Ga44Sr2Ti2N48)", "r²SCAN+rVV10": 1.9, "r²SCAN": 1.7, "PBEsol": 1.8, "LDA": 2.0, "HSE06": 1.9}, {"member": "n = 4 (Ga40Sr4Ti4N48)", "r²SCAN+rVV10": 1.9, "r²SCAN": 1.7, "PBEsol": 1.9, "LDA": 2.2, "HSE06": 1.8}, {"member": "n = 6 (Ga36Sr6Ti6N48)", "r²SCAN+rVV10": 2.3, "r²SCAN": 2.0, "PBEsol": 2.3, "LDA": 2.5, "HSE06": 2.2}, {"member": "n = 8 (Ga32Sr8Ti8N48)", "note": "No value in r²SCAN+rVV10. It had 1 of its 24 columns turn over."}, {"member": "n = 12 (Ga24Sr12Ti12N48)", "r²SCAN+rVV10": 4.8, "r²SCAN": 4.2, "PBEsol": 5.2, "LDA": 6.0, "HSE06": 4.2}], "agreement": {"margin": 0.15, "all methods": {"on_each_member's_sign": {"agree": 5, "disagree": 0}, "on_each_pair's_order": {"agree": 9, "disagree": 0, "too_close_to_tell": 1}}, "r²SCAN against r²SCAN+rVV10": {"on_each_member's_sign": {"agree": 5, "disagree": 0}, "on_each_pair's_order": {"agree": 9, "disagree": 0, "too_close_to_tell": 1}, "mean_difference": -0.3, "mean_absolute_difference_as_percent_of_the_mean_size": 12.0, "mean_absolute_difference_in_changes_between_members_as_percent_of_their_mean_size": 13.2}, "PBEsol against r²SCAN+rVV10": {"on_each_member's_sign": {"agree": 5, "disagree": 0}, "on_each_pair's_order": {"agree": 9, "disagree": 0, "too_close_to_tell": 1}, "mean_difference": 0.04, "mean_absolute_difference_as_percent_of_the_mean_size": 4.8, "mean_absolute_difference_in_changes_between_members_as_percent_of_their_mean_size": 16.2}, "LDA against r²SCAN+rVV10": {"on_each_member's_sign": {"agree": 5, "disagree": 0}, "on_each_pair's_order": {"agree": 9, "disagree": 0, "too_close_to_tell": 1}, "mean_difference": 0.38, "mean_absolute_difference_as_percent_of_the_mean_size": 15.2, "mean_absolute_difference_in_changes_between_members_as_percent_of_their_mean_size": 35.3}, "HSE06 against r²SCAN+rVV10": {"on_each_member's_sign": {"agree": 5, "disagree": 0}, "on_each_pair's_order": {"agree": 9, "disagree": 0, "too_close_to_tell": 1}, "mean_difference": -0.16, "mean_absolute_difference_as_percent_of_the_mean_size": 6.4, "mean_absolute_difference_in_changes_between_members_as_percent_of_their_mean_size": 19.1}}}, {"quantity": "the wurtzite phase's C33, in GPa", "methods_and_checks": ["DFT, for one domain at 0 K, from structures that the learned potential PET-MAD proposed. Each functional has its own relaxations. Against measurements, the stiffness of stress-free cells in r²SCAN+rVV10 had errors of −2 to +5% (5 values) in GaN."], "members": [{"member": "n = 0 (Ga48N48)", "r²SCAN+rVV10": 404.0, "r²SCAN": 399.0, "PBEsol": 382.0, "LDA": 409.0, "HSE06": 401.0}, {"member": "n = 2 (Ga44Sr2Ti2N48)", "r²SCAN+rVV10": 350.0, "r²SCAN": 346.0, "PBEsol": 331.0, "LDA": 353.0, "HSE06": 350.0}, {"member": "n = 4 (Ga40Sr4Ti4N48)", "r²SCAN+rVV10": 309.0, "r²SCAN": 305.0, "PBEsol": 291.0, "LDA": 310.0, "HSE06": 309.0}, {"member": "n = 6 (Ga36Sr6Ti6N48)", "r²SCAN+rVV10": 277.0, "r²SCAN": 273.0, "PBEsol": 261.0, "LDA": 279.0, "HSE06": 276.0}, {"member": "n = 8 (Ga32Sr8Ti8N48)", "note": "No value in r²SCAN+rVV10. It had 1 of its 24 columns turn over."}, {"member": "n = 12 (Ga24Sr12Ti12N48)", "r²SCAN+rVV10": 198.0, "r²SCAN": 197.0, "PBEsol": 187.0, "LDA": 197.0, "HSE06": 201.0}], "agreement": {"margin": 1.5, "all methods": {"on_each_member's_sign": {"agree": 5, "disagree": 0}, "on_each_pair's_order": {"agree": 10, "disagree": 0}}, "r²SCAN against r²SCAN+rVV10": {"on_each_member's_sign": {"agree": 5, "disagree": 0}, "on_each_pair's_order": {"agree": 10, "disagree": 0}, "mean_difference": -3.6, "mean_absolute_difference_as_percent_of_the_mean_size": 1.2, "mean_absolute_difference_in_changes_between_members_as_percent_of_their_mean_size": 1.6}, "PBEsol against r²SCAN+rVV10": {"on_each_member's_sign": {"agree": 5, "disagree": 0}, "on_each_pair's_order": {"agree": 10, "disagree": 0}, "mean_difference": -17.2, "mean_absolute_difference_as_percent_of_the_mean_size": 5.6, "mean_absolute_difference_in_changes_between_members_as_percent_of_their_mean_size": 5.2}, "LDA against r²SCAN+rVV10": {"on_each_member's_sign": {"agree": 5, "disagree": 0}, "on_each_pair's_order": {"agree": 10, "disagree": 0}, "mean_difference": 2.0, "mean_absolute_difference_as_percent_of_the_mean_size": 0.8, "mean_absolute_difference_in_changes_between_members_as_percent_of_their_mean_size": 2.9}, "HSE06 against r²SCAN+rVV10": {"on_each_member's_sign": {"agree": 5, "disagree": 0}, "on_each_pair's_order": {"agree": 10, "disagree": 0}, "mean_difference": -0.2, "mean_absolute_difference_as_percent_of_the_mean_size": 0.5, "mean_absolute_difference_in_changes_between_members_as_percent_of_their_mean_size": 2.7}}}]}